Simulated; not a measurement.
{"film": "amorphous WO₃", "gas": "N₂", "method": "Plane-wave PAW DFT in VASP 6.6.1, at Γ, in fixed periodic cells with one neutral molecule or atom of the gas. The learned potential PET-MAD-S 1.6, with D3, proposed the sites and paths, and chose the optimiser's steps. Any structure here was then relaxed on r²SCAN+rVV10's own forces, with a cutoff of 400 eV and VASP's standard PAW datasets for most non-metals. Those settings also gave the vibrations, and leave multiple bonds such as N₂'s about 1% too long. Energies are single points at those structures, with more accurate datasets and a cutoff of 600 eV, in r²SCAN+rVV10, rev-vdW-DF2, PBE0-D3(BJ) and r²SCAN. The last lacks long-range dispersion, and any of them may prefer another site or path than the first's. Spin is assumed to be absent. Energies have no zero-point or thermal term, unless they say so.", "cells": "The film is modelled by 6 periodic cells, with no surface, which were chosen from 7 for a low energy and a wide gap. First the learned potential PET-MAD-S 1.6 quenched them from the melt at a median of about 70 K/ps, with springs to keep hot anions from pairing. r²SCAN, in an earlier build of our DFT code, then aged each by keeping whichever of over 100 local disturbances lowered it, and r²SCAN+rVV10 relaxed it to zero stress. The cells that are wide enough to use are open ones, with large voids and many terminal O. This case tried 3 of them, with their atoms relaxed again in VASP.", "check_against_measurements": "This case has no verdict of its own. r²SCAN+rVV10's medians, with zero-point energy, were compared with measurements by marks that were set beforehand. Plain, melt-quenched amorphous SiO₂ passes, against silica glass. For He, Ne, H₂, O₂, Ar and N₂ the barriers to diffusion are off by 0.11 eV (14%) on average, and the permeabilities, at 200 to 1,000 °C, by a factor of 5. With Kr too, the permeabilities' activation energies are off by 0.16 eV (19%). Ar's barriers are too high, and O₂'s and N₂'s too low. SiO₂ of ordinary density that was built by bond switching is too open: its permeabilities are about 30 times too high, and their activation energies just miss their mark of 25%. A looser set of four barriers to diffusion, whose real films may differ from these cells, is off by 44%, and misses its mark of 35%. He's in amorphous ZrSiO₄ is within 1%, and water's is too low by under 10% in SiO₂ and by about a quarter in porous SiCOH, but H₂'s in hydrogenated carbon is six times too high. Against membranes that probably have pores or defects, with no mark, the activation energies of He and H₂ in SiC:H are six to eight times too high, and in the most methylated SiCOH, He's is about 20% too high and CO₂'s a third of the measured one. So a deposited film may pass a gas far more easily than these cells do.", "known_errors": "These are of the barrier to permeation in r²SCAN+rVV10, with percentages of the values' mean size. A case's cells scatter by 0.42 eV (37%) on average, as a standard deviation, so a median of five is itself rough. In cells of 22 films, nearly all of light elements, eight k-points or single points in a second code (our DFT code) each moved it by under 0.01 eV (under 1%) on average. Relaxing at the final settings moved it by 0.02 eV (1%), mostly through one cell that fell by a fifth. In the learned potential, eight copies of the cell with one molecule lowered it by 0.04 eV (3%) on average, and by up to 0.12 eV, in the 20 that converged. A harder search from another seed gave the same value, to 0.03 eV, in 24 of 28 cells, a lower one in two, a higher one in one, and no path in one. ", "film_alone": {"atoms_in_a_cell": {"O": 81, "W": 27}, "density_g_per_cm3": 4.88, "median_gap_at_Γ_eV": {"r²SCAN+rVV10": 2.69, "rev-vdW-DF2": 2.37, "PBE0-D3(BJ)": 4.42, "r²SCAN": 2.69}}, "definitions": "A cell's path is the lowest that was found on which the gas can go on without end, in any one direction, through the periodic film. A window is a narrow place between two voids, and a top is a maximum of the energy along a path. The barrier to permeation is the highest top's energy minus the free gas's, and is negative where the whole path lies below that. The barrier to diffusion is that top's energy minus the cell's lowest site's, for a gas that has come to equilibrium among the sites. The gas has to stay whole, with no new covalent bond, though it may bind to a metal's ion, and H₂O, NH₃, HF and H₂ to any cation. Nothing here includes pinholes, cracks, grain boundaries, pores wider than a cell or transport after a reaction, any of which can carry far more in a real film. The potential searched the windows, dropping any hop in which the gas reacts, and it alone shows that a path joins up. DFT converged those of its tops that could be the highest, and their rivals, and then relaxed to both sides of the highest. A ring is a loop of the film's bonds at that top. The gas is followed in straight lines from the top to the minima on both sides, and may cross the smallest ring well before or after the top, which counts only if that ring is still whole. A larger ring is also named if one was found around the gas at the top. A top's lowest vibration is taken for the one along the path, and is left out. The gas's vibrations are harmonic, with the film held. One whose force constant is negative or under 0.05 eV/Å² is listed as soft, and is raised to that wherever it's used. The film's strain energy is that of its atoms as they stand, with the gas taken away, minus the relaxed film's. Two of the film's atoms count as bonded up to 0.33 Å beyond their covalent radii's sum, but not a metal to a metal, Si or Ge, nor two cations that only share an edge. A bond is listed as broken or made only if their distance also changes by more than 0.5 Å.", "cells_with_a_value": 3, "doubts": ["Some of these results are doubtful; see the notes after them."], "median_barrier_to_permeation_eV": {"r²SCAN+rVV10": -0.15, "rev-vdW-DF2": -0.13, "PBE0-D3(BJ)": -0.18, "r²SCAN": -0.03}, "methods_with_dispersion_agree_on_that": {"on_the_sign": true, "spread_eV": 0.05, "as_a_percent_of_r²SCAN+rVV10's": 33}, "median_barrier_to_diffusion_eV": {"r²SCAN+rVV10": 0.18, "rev-vdW-DF2": 0.12, "PBE0-D3(BJ)": 0.12, "r²SCAN": 0.09}, "r²SCAN+rVV10's_medians_with_the_gas's_zero-point_energy_eV": {"permeation": -0.14, "diffusion": 0.16}, "rough_permeability": {"about": "By transition-state theory at each cell's highest top alone: (kT/h) × (q_top/q_gas) × exp(−E/kT) × L²/(3V) ÷ RT. E is the barrier to permeation with no zero-point energy, L the path's repeat and V the cell's volume. q_top is the partition function of the gas's vibrations there, less the lowest, and q_gas the free ideal gas's in a unit volume, both from the bottoms of their wells. Every method takes r²SCAN+rVV10's vibrations. For a dilute gas, the flux through a film is this times the difference in pressure, divided by the thickness. It leaves out other paths and tops, tunnelling, the film's own motion and any change in the film on heating. It's therefore uncertain by a power of ten at best, and by many where the barrier is high, the film is cold or the cells differ.", "median_log10_of_mol_per_m_s_Pa": {"25 °C": {"r²SCAN+rVV10": -10.9, "rev-vdW-DF2": -11.3, "PBE0-D3(BJ)": -10.4, "r²SCAN": -12.9}, "200 °C": {"r²SCAN+rVV10": -11.6, "rev-vdW-DF2": -11.8, "PBE0-D3(BJ)": -11.3, "r²SCAN": -12.8}, "400 °C": {"r²SCAN+rVV10": -11.8, "rev-vdW-DF2": -12.0, "PBE0-D3(BJ)": -11.6, "r²SCAN": -12.7}}, "r²SCAN+rVV10's_in_each_cell": {"25 °C": [-10.9, -11.5, -10.9], "200 °C": [-11.6, -12.1, -11.6], "400 °C": [-11.8, -12.3, -11.8]}}, "by_cell": {"cell 1": {"search": "The potential tried 78 windows and relaxed 85 hops among 99 sites, in 32,171 force calls. The path repeats after 13.7 Å. DFT was run at 6 of its 11 tops, and at 10 of rival paths.", "highest_top": {"energy_above_the_free_gas_eV": {"r²SCAN+rVV10": -0.16, "rev-vdW-DF2": -0.14, "PBE0-D3(BJ)": -0.19, "r²SCAN": -0.04}, "r²SCAN+rVV10": {"it_is": "the highest of a few structures that were relaxed across the path, as no saddle converged near the proposed one", "zero-point_energy_above_the_free_gas's_eV": 0.01, "gas's_wavenumbers_per_cm": ["soft", 40, 70, 80, 2500], "gas's_bonds_Å": [1.112], "nearest_contacts_Å": "N···O 3.15, N···O 3.23, N···O 3.23, N···O 3.52, N···W 3.96, N···W 4.06", "gas's_Bader_charge": 0.0, "from_its_centre_to_the_untouched_film's_nearest_atom_Å": 3.27, "film's_largest_move_Å": "O 0.02", "film's_strain_energy_eV": 0.0, "film's_bonds_changed": "none", "gas's_atoms_from_its_centre_Å": "N 0.14 -0.30 -0.45; N -0.14 0.30 0.45", "film's_atoms_within_4_Å_of_that_centre": "O 2.89 0.11 1.53; O 0.64 -1.84 2.74; O 1.77 2.76 0.92; O -0.90 3.72 0.80"}}, "barrier_to_diffusion_eV": {"r²SCAN+rVV10": 0.17, "rev-vdW-DF2": 0.12, "PBE0-D3(BJ)": 0.12, "r²SCAN": 0.07}, "the_step_across_that_top_in_r²SCAN+rVV10": {"gas's_move_Å": 0.2, "film's_largest_move_Å": 0.0, "top_above_the_minima_on_its_two_sides,_at_the_relaxations'_settings_eV": [0.05, 0.05]}}, "cell 2": {"search": "The potential tried 74 windows and relaxed 85 hops among 79 sites, in 28,705 force calls. The path repeats after 11.4 Å. DFT was run at 6 of its 7 tops, and at 10 of rival paths.", "highest_top": {"energy_above_the_free_gas_eV": {"r²SCAN+rVV10": -0.15, "rev-vdW-DF2": -0.11, "PBE0-D3(BJ)": -0.16, "r²SCAN": -0.02}, "r²SCAN+rVV10": {"it_is": "the highest of a few structures that were relaxed across the path, as no saddle converged near the proposed one", "zero-point_energy_above_the_free_gas's_eV": 0.02, "gas's_wavenumbers_per_cm": ["soft", 40, 90, 110, 2500], "gas's_bonds_Å": [1.111], "nearest_contacts_Å": "N···O 3.00, N···O 3.03, N···O 3.34, N···O 3.43, N···O 3.66, N···W 3.90", "gas's_Bader_charge": 0.0, "from_its_centre_to_the_untouched_film's_nearest_atom_Å": 2.89, "film's_largest_move_Å": "O 0.12", "film's_strain_energy_eV": 0.01, "film's_bonds_changed": "none", "gas's_atoms_from_its_centre_Å": "N 0.54 -0.14 -0.01; N -0.54 0.14 0.01", "film's_atoms_within_4_Å_of_that_centre": "O -0.10 -0.09 -2.98; O 0.58 0.94 2.79; O 2.33 2.36 -1.34; O 3.05 -0.15 2.33; O 2.67 2.34 1.64"}}, "barrier_to_diffusion_eV": {"r²SCAN+rVV10": 0.18, "rev-vdW-DF2": 0.1, "PBE0-D3(BJ)": 0.02, "r²SCAN": 0.09}}, "cell 3": {"search": "The potential tried 76 windows and relaxed 86 hops among 74 sites, in 29,650 force calls. The path repeats after 12.8 Å. DFT was run at 7 of its 12 tops, and at 9 of rival paths.", "highest_top": {"energy_above_the_free_gas_eV": {"r²SCAN+rVV10": -0.15, "rev-vdW-DF2": -0.13, "PBE0-D3(BJ)": -0.18, "r²SCAN": -0.03}, "r²SCAN+rVV10": {"it_is": "a structure that was relaxed across the path, where the energy was still rising", "zero-point_energy_above_the_free_gas's_eV": 0.01, "gas's_wavenumbers_per_cm": ["soft", 40, 60, 70, 2500], "gas's_bonds_Å": [1.112], "nearest_contacts_Å": "N···O 3.12, N···O 3.20, N···O 3.39, N···O 3.48, N···O 3.63, N···W 3.66", "gas's_Bader_charge": 0.0, "from_its_centre_to_the_untouched_film's_nearest_atom_Å": 3.34, "film's_largest_move_Å": "O 0.03", "film's_strain_energy_eV": 0.0, "film's_bonds_changed": "none", "gas's_atoms_from_its_centre_Å": "N 0.45 0.33 0.04; N -0.45 -0.33 -0.04", "film's_atoms_within_4_Å_of_that_centre": "O 2.16 -0.53 2.51; O 1.59 -2.87 1.18; O -2.71 1.09 2.05; O 1.37 2.38 2.32; O 3.72 -1.20 0.39; W 1.67 0.94 3.44; O -1.25 3.73 -0.54"}}, "barrier_to_diffusion_eV": {"r²SCAN+rVV10": 0.24, "rev-vdW-DF2": 0.2, "PBE0-D3(BJ)": 0.19, "r²SCAN": 0.15}, "the_step_across_that_top_in_r²SCAN+rVV10": {"gas's_move_Å": 0.3, "film's_largest_move_Å": 0.0, "top_above_the_minima_on_its_two_sides,_at_the_relaxations'_settings_eV": [0.07, 0.07]}}}, "notes_on_the_results": {"doubts": ["Across cell 1's highest top the gas's centre moves only 0.2 Å, so there it only turns or shifts, and a lower path may avoid that.", "The search in cell 1 stopped at its limit, so a lower path is more likely to have been missed there.", "The relaxations from the two sides of cell 2's highest top ended in about the same place, so DFT hasn't shown what it joins.", "The search in cell 2 stopped at its limit, so a lower path is more likely to have been missed there.", "At cell 2's lowest site, the film has settled 0.07 eV below its first form, even with the gas taken out, so that energy counts from the settled film.", "Across cell 3's highest top the gas's centre moves only 0.3 Å, so there it only turns or shifts, and a lower path may avoid that.", "At cell 3's highest top, no saddle was accepted, and the energy was still rising along the proposed direction, so that value could be too low or too high.", "The search in cell 3 stopped at its limit, so a lower path is more likely to have been missed there."]}, "run_times": ["r²SCAN+rVV10 relaxation and vibrations of the free gas, in VASP (2 atoms): 443 s on 16 vCPUs (Intel Xeon).", "single points in r²SCAN+rVV10, then rev-vdW-DF2, then r²SCAN, then PBE0-D3(BJ), in VASP, 11 runs (2 to 110 atoms): 156 to 8,681 s each on 16 vCPUs (AMD EPYC, Intel Xeon).", "r²SCAN+rVV10 relaxation of the film alone, in VASP, 4 runs (108 atoms): 935 to 4,191 s each on 16 vCPUs (AMD EPYC, Intel Xeon).", "the search for sites and paths with the learned potential PET-MAD-S 1.6, 3 runs (110 atoms): 3,429 to 5,053 s each on 16 vCPUs (AMD EPYC, Intel Xeon).", "r²SCAN+rVV10 relaxation of the gas at a site, in VASP, 12 runs (110 atoms): 647 to 7,995 s each on 16 vCPUs (AMD EPYC, Intel Xeon).", "r²SCAN+rVV10 search for the saddle at a top, in VASP, 48 runs (110 atoms): 1,714 to 21,936 s each on 16 vCPUs (AMD EPYC, Intel Xeon).", "r²SCAN+rVV10 relaxations from both sides of the highest top, in VASP, 3 runs (110 atoms): 3,285 to 3,950 s each on 16 vCPUs (AMD EPYC, Intel Xeon).", "single points in r²SCAN+rVV10, in VASP, 6 runs (108 atoms): 555 to 1,498 s each on 16 vCPUs (AMD EPYC, Intel Xeon).", "r²SCAN+rVV10 vibrations of the gas in the held film, in VASP, 6 runs (110 atoms): 1,635 to 2,503 s each on 16 vCPUs (AMD EPYC, Intel Xeon)."]}